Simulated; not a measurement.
{"formula": "HfVCAs", "space_group": "P-3m1", "property": "relaxed structure and formation energy", "method": {"name": "r²SCAN", "program": "dft", "known_error": "On compounds other than oxides and halides in our tests, it missed measured formation enthalpies by 0.06 eV per atom and volumes by 1.6% on average. Its competing phases and elements may have used any of our builds. Put on one zero, their energies agreed within 0.13 meV per atom in nine of ten, but about one magnetic run in fifty ended in another state."}, "notes": ["A learned potential took the relaxation's first steps, and DFT finished it. No distortion of lower symmetry was looked for, except any that an order of spins or orbitals brings, so the crystal may be unstable against one.", "The values with spin–orbit coupling rest on a further run, with no atom moved. All the others leave it out.", "The hull is built from a list of measured and predicted phases of these elements, in the same method. Most of those were relaxed by a learned potential and then loosely by DFT, which in a few left the potential's cell as it was.", "In our tests the cohesive energies of 22 transition metals missed by 0.4 eV per atom on average, and a compound carries its elements' errors in proportion.", "The states at the Fermi level are averaged over about 0.1 eV.", "A label such as C1 counts that element's sites, in the structure's order.", "Our list of phases has no other structure of this formula, so none was compared."], "structure": {"cell": {"a": 3.267, "c": 11.855}, "sites": [["Hf", "2d", "1/3", "2/3", 0.1065], ["V", "2d", "1/3", "2/3", 0.4164], ["C", "1a", 0, 0, 0], ["C", "1b", 0, 0, 0.5], ["As", "2d", "1/3", "2/3", 0.726]], "relaxed_in": "r²SCAN", "before_relaxation": {"source": "a calculated one from the Open Quantum Materials Database", "space_group": "P-3m1", "cell": {"a": 3.264, "c": 11.976}, "sites": [["Hf", "2d", "1/3", "2/3", 0.1059], ["V", "2d", "1/3", "2/3", 0.4173], ["C", "1a", 0, 0, 0], ["C", "1b", 0, 0, 0.5], ["As", "2d", "1/3", "2/3", 0.7248]]}}, "values": {"formation_energy_eV_per_atom": -0.831, "energy_above_hull_meV_per_atom": 53, "cohesive_energy_eV_per_atom": 6.21, "band_gap_eV": 0.0, "states_at_fermi_level_per_eV_per_atom": 0.25, "unenhanced_sommerfeld_coefficient_mJ_per_K2_per_mol_of_atoms": 0.58, "density_g_per_cm3": 9.59, "volume_Å3_per_atom": 13.7, "magnetic_order": "none", "formation_energy_with_spin_orbit_eV_per_atom": -0.832, "band_gap_with_spin_orbit_eV": 0.0, "states_at_fermi_level_with_spin_orbit_per_eV_per_atom": 0.25, "dimensions_of_bonding": 3, "is_polar": false, "nearest_neighbours_Å": {"V–C": 2.13, "Hf–C": 2.27, "V–As": 2.53}, "neighbours": {"Hf": "3 C at 2.27 Å, 3 As at 2.74 Å and 9 Hf (3 at 3.15 and 6 at 3.27 Å) [HfC₃As₃ octahedron, angles 73 to 97°]", "V": "3 C at 2.13 Å, 3 As at 2.53 Å and 9 V (3 at 2.74 and 6 at 3.27 Å) [VC₃As₃ octahedron, angles 80 to 100°]", "C1": "6 Hf at 2.27 Å", "C2": "6 V at 2.13 Å", "As": "3 V at 2.53 Å and 3 Hf at 2.74 Å"}, "shortest_distances_of_other_pairs_Å": {"Hf–V": 3.67}, "lowest_mixture_of_other_formulas": [{"formula": "V6C5", "space_group": "P3_112", "share_of_atoms": 0.458, "formation_energy_eV_per_atom": -0.662, "structure_is_from": "the Materials Project"}, {"formula": "HfAs", "space_group": "P6_3/mmc", "share_of_atoms": 0.292, "formation_energy_eV_per_atom": -1.151, "structure_is_from": "the Materials Project"}, {"formula": "HfAs2", "space_group": "Pnma", "share_of_atoms": 0.125, "formation_energy_eV_per_atom": -0.842, "structure_is_from": "the Materials Project"}, {"formula": "Hf3C2As", "space_group": "P6_3/mmc", "share_of_atoms": 0.125, "formation_energy_eV_per_atom": -1.114, "structure_is_from": "OQMD"}], "energy_above_that_mixture_meV_per_atom": 53}, "notes_on_the_results": {"notes": ["Through its 3 C and 3 As, Hf shares a face with 1 V, edges with 9 Hf, and corners with 3 Hf (Hf–C–Hf 180°) and 6 V. Through its 3 C and 3 As, V shares a face with 1 Hf, edges with 9 V, and corners with 6 Hf and 3 V (V–C–V 180°).", "The formation energy is relative to hcp Hf, bcc V, graphite and black As (not its usual form).", "No lower state came from starting with parallel spins.", "Its electrons could fill whole bands, but these overlap the next by at least 1.04 eV."]}, "run_times": {"relaxation_and_ground_state": ["The learned potential PET-OMat, first guess at the structure, which DFT may not use (8 atoms): 11 s on 4 vCPUs (AMD EPYC).", "r²SCAN single point, 5 runs (8 atoms): from 5 s (98 k-points, spin-polarised) to 17 s (972 k-points) on 4 vCPUs (AMD EPYC), summing to 49 s.", "r²SCAN relaxation (8 atoms, 450 k-points, 6 steps): 9 s on 16 vCPUs (AMD EPYC).", "r²SCAN single point with band energies (8 atoms, 576 k-points, bands at 230 k-points): 10 s on 16 vCPUs (AMD EPYC).", "r²SCAN single point with density of states (8 atoms, 225 k-points, 1,800-point k-mesh for the density of states): 15 s on 4 vCPUs (AMD EPYC).", "r²SCAN+SOC single point with density of states (8 atoms, 225 k-points, 1,800-point k-mesh for the density of states): 16 s on 16 vCPUs (AMD EPYC).", "Together these used 14 vCPU-minutes."]}}